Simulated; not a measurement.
{"formula": "BaSrSn6", "space_group": "P-6m2", "property": "Mössbauer parameters", "of": {"nucleus": "119Sn"}, "method": {"name": "r²SCAN", "program": "dft", "known_error": "In our tests its isomer shifts missed 27 measured ones by 0.12 mm/s on average, and its splittings were typically a quarter off, and too large for tin(II)."}, "notes": ["The parameters are for atoms at rest. Velocities are for the γ ray of 23.87 keV. The splitting has the sign of eQVzz, for the excited level's tabulated quadrupole moment Q of −132 mb (Stone, IAEA, INDC(NDS)-0833, 2021). A site's number counts its element's sites in the structure's order.", "The isomer shift is against CaSnO₃ or SnO₂, from the density at the nucleus by a straight line that is fitted to the measured shifts of 27 sites. How well it ranks similar crystals hasn't been tested.", "Spin–orbit coupling is left out, which can move the gradients at and beside Sn. In our tests it moved some heavy elements' by next to nothing, and Bi's in Bi₂Se₃ by over half.", "The remaining notes are on the crystal's structure and ground state.", "r²SCAN puts grey tin, the reference for Sn, about 0.1 eV per atom too far below white tin, the metal (against the real difference in Mehl et al., arXiv:2010.07168). So a metal's formation energy can be about 0.1 eV too high for each Sn atom, as our fit to measured intermetallics also finds, with a wide scatter. That changes its energy above the hull only where elemental Sn is a competing phase."], "values": {"sites": {"Sn1": {"isomer_shift_mm_per_s": 2.49, "quadrupole_splitting_mm_per_s": -0.58, "Vzz_1e21_V_per_m2": 6.87, "asymmetry": 0.37, "Vzz_axis": "along c"}, "Sn2": {"isomer_shift_mm_per_s": 2.48, "quadrupole_splitting_mm_per_s": -0.59, "Vzz_1e21_V_per_m2": 7.1, "asymmetry": 0.19, "Vzz_axis": "along c"}}, "mean_isomer_shift_mm_per_s": 2.49}, "structure": {"cell": {"a": 7.268, "c": 5.43}, "sites": [["Ba", "1a", 0, 0, 0], ["Sr", "1d", "1/3", "2/3", 0.5], ["Sn", "3j", 0.5243, 0.4757, 0], ["Sn", "3k", 0.8081, 0.1919, 0.5]], "relaxed_in": "r²SCAN", "starting_structure": "a calculated one from the Alexandria database"}, "ground_state": {"method": "r²SCAN", "program": "dft", "energy_above_hull_meV_per_atom": 56, "magnetic_order": "none"}, "notes_on_the_results": {"notes": ["By Löwdin's projections, Sn1's valence shell holds 1.52 s and 2.52 p electrons, of which the p orbital along the axis of Vzz holds 0.78 electrons, and the two across it 0.87 each on average; Sn2's valence shell holds 1.51 s and 2.52 p electrons, of which the p orbital along the axis of Vzz holds 0.77 electrons, and the two across it 0.88 each on average. These counts move charge from anions to cations, so they compare only between sites with like neighbours, and to about 0.03 electron. In our tests an imbalance of under 0.2 electron followed the gradient poorly. In a few test crystals an s electron was worth about +3.6 mm/s of shift, and a p electron −0.4."]}, "run_times": {"this_property": ["r²SCAN single point with electric field gradients (8 atoms, 2,160 k-points): 27 s on 16 vCPUs (Intel Xeon).", "r²SCAN single point with electric field gradients (8 atoms, 972 k-points): 60 s on 4 vCPUs (Intel Xeon).", "r²SCAN single point (8 atoms, 441 k-points): 49 s on 4 vCPUs (Intel Xeon).", "Together these used 14 vCPU-minutes."]}}